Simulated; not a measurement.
{"formula": "Li2Sr4Al2Ta2ON8", "space_group": "P2_1/c", "property": "band gap", "method": {"name": "HSE06, without phonons or spin–orbit coupling, but for the values that name the coupling", "program": "dft", "known_error": "In our tests on 25 oxides of early transition metals to which it gave 2 to 4 eV, HSE06 missed the measured gap, mostly an edge of absorption, by 0.4 eV on average, and was usually too wide."}, "notes": ["The change that spin–orbit coupling makes to the gap is from HSE06 made self-consistent with it.", "Coordinates of k are in the reciprocal axes of the conventional cell."], "values": {"band_gap_eV": 3.76, "gap_type": "indirect", "valence_top_at": "zone-boundary point k = (0.5, 0, 0)", "conduction_bottom_at": "Γ", "least_direct_gap_eV": 3.9, "least_direct_gap_at": "Γ", "band_gap_with_spin_orbit_eV": 3.76, "least_direct_gap_with_spin_orbit_eV": 3.9}, "structure": {"cell": {"a": 6.006, "b": 9.996, "c": 10.853, "beta": 120.11}, "sites": [["Li", "4e", 0.3079, 0.0121, 0.0034], ["Sr", "4e", 0.0662, 0.2431, 0.0718], ["Sr", "4e", 0.2622, 0.5642, 0.7967], ["Al", "4e", 0.3849, 0.2463, 0.9027], ["Ta", "4e", 0.2754, 0.599, 0.24], ["O", "2a", 0, 0, 0], ["N", "4e", 0.0676, 0.1671, 0.3305], ["N", "4e", 0.3153, 0.0871, 0.7965], ["N", "4e", 0.3839, 0.632, 0.1011], ["N", "4e", 0.4964, 0.6959, 0.411]], "relaxed_in": "r²SCAN", "starting_structure": "a calculated one from the Materials Project"}, "ground_state": {"method": "r²SCAN", "program": "dft", "energy_above_hull_meV_per_atom": 4, "band_gap_eV": 3.2, "band_gap_with_spin_orbit_eV": 3.2, "magnetic_order": "none"}, "run_times": {"this_property": ["HSE06 single point with band energies, 2 runs (38 atoms, 12 k-points): 36 s (bands at 7 k-points) and 39 s (bands at 1 k-point) on 16 vCPUs (AMD EPYC).", "HSE06+SOC single point with band energies (38 atoms, 12 k-points, bands at 1 k-point): 5.5 min on 8 vCPUs (AMD EPYC).", "Together these used 64 vCPU-minutes."]}}